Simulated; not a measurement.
{"formula": "Ra2PuTiO6", "space_group": "Fm-3m", "property": "band gap", "method": {"name": "HSE06, without phonons or spin–orbit coupling", "program": "dft", "known_error": "We have no test on such magnets, and in our tests on four magnetic dioxides of actinides HSE06 missed the measured gap by 0.3 eV on average."}, "notes": ["Whether the gap is direct is judged in the zone of the magnetic cell, which is twice as large as the crystal's primitive cell and folds its bands.", "Spin–orbit coupling, which is left out, splits a partly filled f shell, and may change this gap markedly.", "The remaining notes are on the crystal's structure and ground state.", "Nearly all the compounds of Ra from which the hull is built are copies of like elements' compounds, so a missing competing phase is likelier than usual.", "A partly filled 5f shell has several states in r²SCAN, and a calculation can end in one that is up to 0.1 eV per atom above the lowest, with another gap and another ranking of the magnetic orders.", "r²SCAN puts the filled 5f levels of plutonium too high and the empty ones too low, so the real gap may be much wider than r²SCAN's, as it was by 1.5 to 2 eV in our tests of three dioxides.", "r²SCAN can choose the wrong magnetic order, or give one to a crystal that really has none."], "caution": "The crystal's structure or ground state is in some doubt; see the notes after the results.", "structure": {"cell": {"a": 8.452}, "sites": [["Ra", "8c", 0.25, 0.25, 0.25], ["Pu", "4a", 0, 0, 0], ["Ti", "4b", 0.5, 0.5, 0.5], ["O", "24e", 0.2635, 0, 0]], "relaxed_in": "r²SCAN", "starting_structure": "a guess, made by putting other elements into another crystal's structure, with its cell estimated from like compounds, by learned potentials and a fit to DFT's volumes"}, "values": {"band_gap_eV": 3.43, "gap_type": "indirect, but nearly direct", "least_direct_gap_eV": 3.45, "band_gap_with_spin_orbit_eV": null}, "ground_state": {"method": "r²SCAN", "program": "dft", "energy_above_hull_meV_per_atom": 30, "band_gap_eV": 1.18, "band_gap_with_spin_orbit_eV": 1.06, "magnetic_order": "antiferromagnetic"}, "notes_on_the_results": {"notes": ["HSE06 with spin–orbit coupling isn't set up here for magnets. The change that the coupling makes in r²SCAN would leave a gap of 3.31 eV, but what it does to this partly filled shell there needn't hold in HSE06.", "The remaining notes are on the crystal's structure and ground state.", "The ground state's moments on plutonium are the spins alone, without the orbital moments that spin–orbit coupling brings. The real moments on plutonium, and their order, may be quite different, or they may vanish."]}, "run_times": {"this_property": ["HSE06 single point with band energies, 2 runs (20 atoms, 25 k-points, spin-polarised): 6.7 min (bands at 6 k-points) and 11 min (bands at 5 k-points) on 32 vCPUs.", "PBEsol+U single point, 2 runs (20 atoms, 16 k-points, spin-polarised): 18 to 20 s each on 4 vCPUs (Intel Xeon).", "PBEsol+U search for the lowest filling of the orbitals (20 atoms, 16 k-points, spin-polarised, light settings): 83 s on 4 vCPUs (Intel Xeon).", "Together these used 9.6 vCPU-hours."]}}